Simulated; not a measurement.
{"property": "capture of carriers at a defect's level", "host": "zinc-blende ZnTe", "formula": "ZnTe", "space_group": "F-43m", "defect": "Sc on a site of Zn", "symbol": "Sc_Zn", "level": "(+1/0)", "series": ["Capture at the levels of Sc_Zn in zinc-blende ZnTe", "Capture at the (+1/0) level of Sc_Zn in zinc-blende ZnTe, alone and with a neighbouring defect", "Capture at the (+1/0) level of defects on a site of Zn in zinc-blende ZnTe", "Capture at the (+1/0) level of Sc on a cation's site, in several hosts"], "method": "Every value is calculated by DFT, and not measured, in our plane-wave PAW DFT code. Each is under its method's name: the screened hybrid HSE06; DD-r²SCAN, which is r²SCAN with a share of 1/ε∞ = 0.127 of unscreened exact exchange; the middle-range hybrid HISS; or plain r²SCAN, whose gap is too narrow. The cell has 216 sites, on r²SCAN's lattice, with one mean-value k-point and smooth cutoffs centred on 330 eV (HSE06 and HISS) and 540 eV (DD-r²SCAN and r²SCAN). The defect's runs and the band edges take large frozen cores for Te. Each charge's start came from a search of many sites, shapes and spins in r²SCAN and HSE06. HSE06 relaxed those starts. To find two states that a downhill path joins, one charge's structure is then given the other charge and relaxed. Each method relaxed both states at those spins, and followed each along the line through the minima, with closed shells kept unpolarised. Lower electronic states were searched for at both minima's structures, and not at the other points. The points take a looser SCF tolerance than the default, which moved a test's energy by under 0.2 meV. Where the carrier leaves its orbital on the defect, the difference of the two curves is extended as a straight line. Levels have Kumagai and Oba's correction (Phys. Rev. B 89, 195205), and count from that method's own band edges. The ions beyond the cell are added, as a second vibration that a point charge displaces, to the relaxation energies, Huang–Rhys factors, light, barriers and cross-sections. Cross-sections follow Alkauskas, Yan and Van de Walle (Phys. Rev. B 90, 075202), on each method's anharmonic curves. All take HSE06's electron–phonon coupling with the bands within 26 meV of the edge, uncorrected for the cell's charge, and a point charge's Sommerfeld factor at HSE06's harmonic mean mass. That analysis is by our own code. There is no spin–orbit coupling, dispersion term, vibrational entropy or narrowing of the gap by vibrations.", "lab_check": {"result": "This kind missed most of the marks that were set before it was compared with measurements. Only its levels passed. The figures are HSE06's, mostly for Si, Ge and GaN, and no gate oxide or silicon nitride was checked.", "levels": "Passed in HSE06 and DD-r²SCAN, and missed in the other two. 55 of 57 were found, and missed by 0.13 eV on average (10% of the gap), and by up to 0.67. DD-r²SCAN's missed by 0.13, HISS's by 0.18 and r²SCAN's by 0.28. Differences within a host missed by 0.14 eV, which is 90% of their mean size, though those over 0.2 eV had the right sign in 93% of pairs. The only three in oxides (Ga₂O₃ and ZnO) were all about 0.4 eV too shallow (34 to 71% of their depth). HSE06's gaps of GaN and AlN are 8% too narrow, and the other hybrids' 5 to 16% too wide. Oxides' gaps may be further off.", "relaxation_energies": "Missed. 20 were too large by 0.17 eV on average (53% of the measured mean), as an offset and not a factor, and the other hybrids' were larger still. In GaN about 0.07 eV of that comes from how the measured ones are defined. Changes within a host were good to 28%, and those over 0.1 eV had the right sign in 96% of pairs. Ten phonon energies were 37% too low, largely as they leave out the ions beyond the cell.", "light": "Missed. All 16 energies were too low, by 0.45 eV on average (17%; DD-r²SCAN's missed by 12% and HISS's by 11%) and by up to 1.3 in ZnO, though changes over 0.2 eV within a host all had the right sign. Ten widths in GaN were within 11% on average, but their order was unreliable.", "cross_sections": "Missed badly. 30 of 44 got a value. The 16 that release under three times their relaxation energy were off by a median factor of 10, and by up to 10⁵. The other 14 were off by a median factor of about 6,000, and by up to 10¹⁰ or more, nearly all too low, as were all 7 at attractive centres.", "barriers": "Missed. The cross-sections' own had a value for only 11, which missed by 0.02 eV on average, or as much as their size. Of the 16 classical barriers on the curves, 8 were under 0.1 eV, and the rest were 0.12 to 2.3 eV. So a high barrier or a small cross-section here doesn't show that the real capture is slow."}, "known_error": "A random sample, of 69 levels of 25 defects, was repeated in HSE06 in a cell about twice as large, at one k-point. In gaps over 2 eV the levels moved by 0.3% of the gap on average, the relaxation energies by 1.5% of their mean and the barriers by 5% of theirs. In narrower gaps those were 1.3%, 7% and 27%, the last mostly in a few cases. Cross-sections typically moved under twofold, but at worst by over 10⁵ (in Ge). By the later, fuller set of those repeats, about one in nine distances between the minima, and one in seven Huang–Rhys factors, moved by 10% or more. Searching 26 crossings in all coordinates changed their barriers by about 20% of their mean, and lowered 5 by over 0.1 eV. In a small cell, VASP's HSE06 repeated 172 sums of the two relaxation energies to 0.3% of their mean in the wider gaps, and to 0.5% in the narrower. In one more it ended in another electronic state, and was 55% higher. A barrier that rests on an extended curve is rough. Searching 47 defects again, with three times the random moves, found a state that was over 0.1 eV lower at 5 of their 154 stable charges (3%), all in oxides.", "definitions": "Q is the mass-weighted distance along the straight line from the higher charge's minimum (x = 0) to the lower's (x = 1). A charge's relaxation energy is its energy at the other's structure above its own minimum. Its phonon energy is from the cell's curvature along Q about that minimum, and its Huang–Rhys factor counts the phonons in its relaxation. A barrier on the curves is the least classical energy at which the two states meet, with the carrier at its band's edge. Tunnelling or a crossing off the line can make a real activation energy far lower, and a repulsive centre's field adds to it. Marcus's is (released − λ)²/4λ, for the mean relaxation energy λ, where the two are within twofold. A capture is inverted if it releases more than the final charge's relaxation energy. Light's energies are vertical ones, between the level and that band's edge. They're given where they lie in the gap and both charges keep the carrier on the defect, and don't show that it glows. A width is at half height, for a Gaussian. It takes one vibration along the line for all those in the cell, and so is narrower than they would give wherever soft and stiff ones both take part. A cross-section is for direct capture by many phonons alone, into one final structure, and is the coefficient over √(3kT/m), with the density-of-states mass. It leaves out capture through excited or hydrogen-like states, other vibrations, Auger capture and light, so a real one can be far larger. The carrier is taken to be in its band, though many oxides trap holes by themselves. A host's atom between the sites, with an empty site beside it, has sometimes just swung aside by about 1 Å, with its bonds whole. A small v is a vacancy.", "band_gap_eV": {"HSE06": 2.24, "DD-r²SCAN": 2.49, "HISS": 2.63, "r²SCAN": 1.8}, "level_above_valence_band_eV": {"HSE06": 1.69, "DD-r²SCAN": 1.78, "HISS": 1.67, "r²SCAN": 1.51}, "distance_between_the_minima_u½Å": {"HSE06": 2.14, "DD-r²SCAN": 2.12, "HISS": 2.37, "r²SCAN": 1.88}, "longest_move_of_an_atom_Å": {"HSE06": 0.06, "DD-r²SCAN": 0.06, "HISS": 0.07, "r²SCAN": 0.05}, "part_of_each_relaxation_energy_from_ions_beyond_the_cell_eV": 0.04, "states": [{"charge": 1, "net_spin_μB": 0, "structure_in_HSE06": "One Sc lies on a 4-fold site of Zn, with 4 Te at 2.77 to 2.78 Å.", "relaxation_energy_eV": {"HSE06": 0.18, "DD-r²SCAN": 0.18, "HISS": 0.22, "r²SCAN": 0.14}, "phonon_energy_meV": {"HSE06": 16, "DD-r²SCAN": 16, "HISS": 16, "r²SCAN": 16}, "Huang_Rhys_factor": {"HSE06": 10.0, "DD-r²SCAN": 10.0, "HISS": 12.0, "r²SCAN": 8.2}}, {"charge": 0, "net_spin_μB": 1, "structure_in_HSE06": "One Sc lies on a 4-fold site of Zn, with 4 Te at 2.83 Å.", "relaxation_energy_eV": {"HSE06": 0.18, "DD-r²SCAN": 0.18, "HISS": 0.22, "r²SCAN": 0.14}, "phonon_energy_meV": {"HSE06": 16, "DD-r²SCAN": 16, "HISS": 16, "r²SCAN": 16}, "Huang_Rhys_factor": {"HSE06": 10.0, "DD-r²SCAN": 10.0, "HISS": 12.0, "r²SCAN": 8.0}}], "electron_capture": {"reaction": "Sc_Zn(+1) + e⁻ → Sc_Zn(0)", "centre": "attractive", "energy_released_eV": {"HSE06": 0.56, "DD-r²SCAN": 0.71, "HISS": 0.96, "r²SCAN": 0.29}, "barrier_on_the_curves_eV": {"r²SCAN": 0.04}, "Marcus's_barrier_eV": {"HSE06": 0.21, "DD-r²SCAN": 0.41, "HISS": 0.64, "r²SCAN": 0.04}, "emitted_light_eV": {"HSE06": 0.38, "DD-r²SCAN": 0.53, "HISS": 0.74, "r²SCAN": 0.15}, "its_width_at_0_K_eV": {"HSE06": 0.13, "DD-r²SCAN": 0.13, "HISS": 0.15, "r²SCAN": 0.12}, "absorbed_light_that_frees_the_carrier_eV": {"HSE06": 0.73, "DD-r²SCAN": 0.89, "HISS": 1.17, "r²SCAN": 0.43}, "doubts_on_the_cross_section": "In HSE06 the capture releases over three times its relaxation energy, where one vibration gives far too little, and other routes usually take over. The coupling along the line is very weak, as it is where symmetry forbids it, so other vibrations, or a band just past the edge, may carry the capture. With the coupling at Sc_Zn(+1) instead, HSE06 gives 6.6e-22 cm². An attractive centre often captures much faster through its hydrogen-like states.", "direct_multiphonon_cross_section_at_300_K_cm²": {"HSE06": 1.8e-19, "DD-r²SCAN": 4.4e-22, "HISS": "under 1e-24", "r²SCAN": 3.2e-17}, "in_HSE06": {"coupling_eV_per_u½Å": 0.0006, "coupling_taken_at": "Sc_Zn(0)", "Sommerfeld_factor_at_300_K": 5.4, "coefficient_at_300_K_cm³_per_s": 6e-12, "cross_section_cm²": {"150 K": 7.6e-21, "450 K": 8.4e-19}, "its_activation_energy_near_300_K_eV": 0.11}}, "hole_capture": {"reaction": "Sc_Zn(0) + h⁺ → Sc_Zn(+1)", "centre": "neutral", "energy_released_eV": {"HSE06": 1.69, "DD-r²SCAN": 1.78, "HISS": 1.67, "r²SCAN": 1.51}, "barrier_on_the_curves_eV": {"HSE06": "over 2.5", "DD-r²SCAN": "over 2.5", "HISS": "over 2.5", "r²SCAN": "over 2.5"}, "Marcus's_barrier_eV": {"HSE06": "over 2.5", "DD-r²SCAN": "over 2.5", "HISS": 2.46, "r²SCAN": "over 2.5"}, "emitted_light_eV": {"HSE06": 1.51, "DD-r²SCAN": 1.6, "HISS": 1.46, "r²SCAN": 1.37}, "its_width_at_0_K_eV": {"HSE06": 0.13, "DD-r²SCAN": 0.13, "HISS": 0.15, "r²SCAN": 0.12}, "absorbed_light_that_frees_the_carrier_eV": {"HSE06": 1.86, "DD-r²SCAN": 1.96, "HISS": 1.89, "r²SCAN": 1.65}, "doubts_on_the_cross_section": "In HSE06 the capture releases over three times its relaxation energy, where one vibration gives far too little, and other routes usually take over. The coupling along the line is very weak, as it is where symmetry forbids it, so other vibrations, or a band just past the edge, may carry the capture. The coupling is that of one of several orbitals of nearly the same energy, so the carrier's own may differ.", "direct_multiphonon_cross_section_at_300_K_cm²": {"HSE06": "under 1e-24", "DD-r²SCAN": "under 1e-24", "HISS": "under 1e-24", "r²SCAN": "under 1e-24"}, "in_HSE06": {"coupling_eV_per_u½Å": 0.0001, "coupling_taken_at": "Sc_Zn(+1)", "Sommerfeld_factor_at_300_K": 1.0}}, "agreement_between_methods": {"the_level_lies": {"in the gap's upper half": "HSE06, DD-r²SCAN, HISS and r²SCAN"}, "the_lower_barrier_on_the_curves_is": {"the electron's": "HSE06, DD-r²SCAN, HISS and r²SCAN"}, "the_electron's_capture_is": {"inverted": "HSE06, DD-r²SCAN, HISS and r²SCAN"}, "the_hole's_capture_is": {"inverted": "HSE06, DD-r²SCAN, HISS and r²SCAN"}, "range_of_λ_among_the_hybrids_as_percent_of_its_mean": 21}, "atoms_in_HSE06": {"orbital_that_takes_the_carrier": "By Löwdin's projections at x = 0.5 and one k-point, which can make like atoms differ, it has 84% on Sc1 (mostly d), and 1% on the half of the atoms that is furthest from the defect.", "bonds_and_near_distances_that_change_most_Å_from_+1_to_0": ["Te4–Sc1 2.776 → 2.832", "Te1–Sc1 2.775 → 2.830", "Te3–Sc1 2.775 → 2.830", "Te2–Sc1 2.775 → 2.830", "Zn2–Te3 2.692 → 2.637", "Zn1–Te3 2.692 → 2.637"], "columns": "atom | place at x = 0, in Å from the defect's middle | move to x = 1, in Å | moments at x = 0 and 1, in μB | Bader charges likewise", "nearest_atoms": ["Sc1 | 0.00 0.00 0.00 | 0.00 0.00 0.00 | 0.00 0.77 | 1.73 1.43", "Te1 | -1.61 -1.60 1.60 | -0.02 -0.04 0.03 | 0.00 0.03 | -0.84 -0.84", "Te2 | 1.60 -1.60 -1.61 | 0.03 -0.04 -0.03 | 0.00 0.03 | -0.84 -0.84", "Te3 | 1.60 1.61 1.60 | 0.03 0.04 0.03 | 0.00 0.03 | -0.84 -0.84", "Te4 | -1.60 1.60 -1.60 | -0.03 0.04 -0.03 | 0.00 0.03 | -0.85 -0.84", "Zn1 | 3.11 3.12 -0.04 | -0.01 0.00 0.04 | 0.00 0.01 | 0.64 0.64", "Zn2 | -0.04 3.12 3.11 | 0.04 -0.01 -0.01 | 0.00 0.01 | 0.64 0.64"]}, "curves_in_HSE06": {"columns": "x | Q in u½Å | the cell's energy in eV above its own minimum, of Sc_Zn(+1) | of Sc_Zn(0). Brackets mark a point that the curve leaves out, as one charge's electrons are changing their state there or before it, and a dash one that wasn't obtained.", "points": ["-4.36 | -9.32 | 2.605 | (3.454)", "-3.20 | -6.84 | 1.401 | 2.318", "-2.09 | -4.47 | 0.598 | 1.277", "-1.00 | -2.14 | 0.138 | 0.547", "0.00 | 0.00 | 0.000 | 0.140", "0.25 | 0.53 | 0.009 | 0.079", "0.50 | 1.07 | 0.035 | 0.035", "0.75 | 1.60 | 0.078 | 0.009", "1.00 | 2.14 | 0.140 | 0.000", "2.00 | 4.27 | 0.565 | 0.145", "3.02 | 6.45 | 1.316 | 0.610", "4.03 | 8.61 | 2.392 | 1.412", "5.06 | 10.81 | 3.861 | 2.615"]}, "host_crystal": {"primitive_cell_Å": ["3.0570 -3.0570 0.0000", "-3.0570 0.0000 -3.0570", "3.0570 3.0570 0.0000"], "supercell_matrix": [[-3, -6, -3], [-3, 0, 3], [-3, 0, -3]], "nearest_image_Å": 18.3, "means_over_directions_in_r²SCAN": {"optical_permittivity": 7.84, "static_permittivity": 10.5, "mean_longitudinal_optical_phonon_meV": 25}, "masses_of_one_band_and_valley_in_HSE06": {"electron": {"density_of_states": 0.12, "harmonic_mean": 0.12}, "hole": {"density_of_states": 0.73, "harmonic_mean": 0.23}}}, "run_times": ["HSE06 relaxation and search for lower electronic states in our DFT code, 3 runs (216 atoms): 35 to 106 s each on one H100.", "HSE06 in our DFT code: both charges' relaxations, the points of both curves, and the searches for lower electronic states (216 atoms): 532 s on one H100.", "HSE06 relaxation of the perfect supercell, and band edges in the primitive cell, in our DFT code (216 atoms): 14 s on one H100.", "HSE06 electron–phonon couplings with the band edges in our DFT code (216 atoms): 391 s on one H100.", "DD-r²SCAN in our DFT code: both charges' relaxations, the points of both curves, and the searches for lower electronic states (216 atoms): 1,355 s on one H100.", "DD-r²SCAN relaxation of the perfect supercell, and band edges in the primitive cell, in our DFT code (216 atoms): 34 s on one H100.", "HISS in our DFT code: both charges' relaxations, the points of both curves, and the searches for lower electronic states (216 atoms): 658 s on one H100.", "HISS relaxation of the perfect supercell, and band edges in the primitive cell, in our DFT code (216 atoms): 26 s on one H100.", "r²SCAN in our DFT code: both charges' relaxations, the points of both curves, and the searches for lower electronic states (216 atoms): 7,787 s on 32 vCPUs (Intel Xeon 6975P-C).", "r²SCAN relaxation of the perfect supercell, and band edges in the primitive cell, in our DFT code (216 atoms): 102 s on 32 vCPUs (AMD EPYC 9755)."]}